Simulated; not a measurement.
{"fragment": "NH2N", "formula": "H2N2", "face": "Rh(111)", "about": "Part of a network of reactions for the thermal atomic layer deposition of Rh on itself. The slab was cut from the crystal at rev-vdW-DF2's lattice (a = 3.811 Å), and is 6.6 Å thick, with its lowest 50% of atoms held. In rev-vdW-DF2's tests of this slab with Cl, CO and an adatom, a finer k-mesh than the energies' moved an energy of adsorption by up to 0.01 eV (0.6%), a wider cell (where the site was the same) by 0.04 eV (2.1%), and more held layers by 0.06 eV (3.0%), where the percentages are of those energies' mean size. The clean slab has no moment in rev-vdW-DF2, but r²SCAN+rVV10 has a magnetic state that is 3 meV an atom lower, which isn't used.", "method": "Plane-wave PAW DFT. rev-vdW-DF2 made the structures and vibrations, from starts that learned potentials proposed, and r²SCAN+rVV10, optB88-vdW and RPBE are single points on those structures. optB88-vdW is close kin to rev-vdW-DF2, so their agreement shows little, and RPBE has no dispersion, so it binds large fragments too weakly. A star marks what is adsorbed. Each fragment is alone in its cell on a clean face, where a film that grows is crowded and rough. Energies are electronic, with no zero-point energy unless they say so. The slab is Rh64, with its lowest 32 atoms held, in a cell of 1.01 nm² by 22.5 Å, with a dipole correction. Its k-mesh is 2×2 shifted for structures and 3×3 shifted for energies, which are extrapolated from a Gaussian smearing of 0.2 eV. Each energy had a search for lower electronic states. rev-vdW-DF2's also tested for a magnet, and the other methods have spin only where it found one. Free molecules and solids were relaxed in rev-vdW-DF2 too, in cells and meshes of their own, and each method has one cutoff for them and the slab. Atoms count as bonded within 1.22 times the sum of their covalent radii plus 0.1 Å, and hollows of different stacking aren't told apart. Wavenumbers are with the slab held still, so by the reduced mass the stretch of a bond to one of its atoms is too low, by up to about half where that atom is much the lighter.", "search": "The learned potential PET-MAD relaxed 40 starts, which were made by docking it at random sites. It then tried 16 changes to the lowest. Another learned potential relaxed 96 more starts. DFT relaxed 4 of the proposed structures.", "known_errors": ["Against 9 binding energies of H, O and small molecules on Ru, Rh and Ir, derived from measurements, the mean absolute error was 0.33 eV (29% of the mean size) in rev-vdW-DF2, 0.49 (43%) in r²SCAN+rVV10, 0.33 (29%) in optB88-vdW and 0.29 (25%) in RPBE. In rev-vdW-DF2, all of them were too strong. RPBE's error is mostly that of NH₃ and two alkanes, which it binds too weakly or not at all. In rev-vdW-DF2, 7 differences between them of over 0.2 eV (0.61 on average) were 25% off, and 100% had the right sign. So rev-vdW-DF2 missed our pass mark (0.2 eV and 25%, with differences under 50% off and 85% right in sign). Trends between faces are barely tested. No measured case had a halogen, a precursor or a large ligand, or was on Mo or a compound.", "A random 75 early fragments were searched again, about three times as hard and from another seed. In rev-vdW-DF2 that found a state over 0.1 eV lower (3% of a mean formation energy) in 6 of them, by at most 0.8 eV. The larger ones among them had had about 50 to 65 starts on PET-MAD, where later ones have 112."], "first_starts_that_became_something_else_on_PET-MAD": {"N2* + 2 H*": 1}, "formation_energy_eV": {"reaction": "2 NH3(g) → NH2N* + 2 H2(g)", "rev-vdW-DF2": 0.93, "r²SCAN+rVV10": 1.03, "optB88-vdW": 0.93, "RPBE": 1.74, "range": "0.81 eV, 70% of their mean size (0.10 eV without RPBE)", "signs": "agree"}, "in_rev-vdW-DF2": {"bonded": "N to 3 Rh", "bonds_to_the_slab_Å": {"N1–Rh(s)": [1.98, 1.99, 2.01]}, "own_bonds_Å": {"N1–N2": 1.36, "N2–H3": 1.02, "N2–H4": 1.02}, "bader_charge_e": -0.32, "bader_charges_e": {"N1": -0.51, "N2": -0.6, "H3": 0.39, "H4": 0.4}, "work_function_eV": {"clean": 5.43, "with_it": 4.7}, "d_band_centre_of_the_bonded_atoms_when_clean_eV": -1.77, "largest_move_of_a_slab_atom_Å": 0.11, "wavenumbers_cm-1": "141 151 155 363 433 457 596 1160 1218 1563 3330 3448", "poses_and_their_eV_above_it_on_the_structures_mesh": [["N to 3 Rh", 0.0], ["N to 2 Rh; N to 1 Rh", 0.27]], "structure_Å": "N1 0.00 0.00 1.31; N2 -0.02 -0.01 2.67; H3 0.76 -0.53 3.07; H4 -0.16 0.92 3.07; Rh(s) 0.04 -1.57 0.09; Rh(s) -1.34 0.81 0.10; Rh(s) 1.40 0.79 0.10"}, "run_times": ["a search for a fragment's poses with the learned potential PET-MAD (68 atoms): 96 s on 16 vCPUs (AMD EPYC).", "relaxations with a learned potential, and not DFT (68 atoms): 10 s on one shared H100.", "rev-vdW-DF2 relaxation of a slab, 5 runs (64 to 68 atoms): 27 to 199 s each on 16 vCPUs (AMD EPYC).", "rev-vdW-DF2 single point on a slab, with a search for lower electronic states, 3 runs (64 to 68 atoms): 21 to 411 s each on 16 vCPUs (AMD EPYC).", "r²SCAN+rVV10 single point on a slab, with a search for lower electronic states, 2 runs (64 to 68 atoms): 103 to 190 s each on 16 vCPUs (AMD EPYC).", "optB88-vdW single point on a slab, with a search for lower electronic states, 2 runs (64 to 68 atoms): 43 to 58 s each on 16 vCPUs (AMD EPYC).", "RPBE single point on a slab, with a search for lower electronic states, 2 runs (64 to 68 atoms): 26 to 36 s each on 16 vCPUs (AMD EPYC).", "rev-vdW-DF2 force constants of an adsorbate by finite differences in the DFT code (68 atoms): 308 s on 16 vCPUs (AMD EPYC)."]}